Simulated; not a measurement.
{"formula": "K3Na2OsO6", "space_group": "C2/m", "property": "magnetic ground state among collinear orders", "method": {"name": "r²SCAN", "program": "dft", "known_error": "On insulators without a U in our tests, it told rightly whether a magnet has a net moment or is an antiferromagnet in 124 of 135, missed measured ordered moments by 0.4 μB on average, and gave an order to 9 of 22 that really have none. Its competing phases and elements may have used any of our builds. Put on one zero, their energies agreed within 0.13 meV per atom in nine of ten, but about one magnetic run in fifty ended in another state."}, "notes": ["The moments are spins alone, and a site's is that within a sphere whose radius is about 0.4 of its atom's shortest bond. That holds only a third to three quarters of a 4d or 5d ion's spin.", "A label such as O2 counts that element's sites, in the structure's order.", "The values with spin–orbit coupling rest on a further run, with no atom moved and the spins started along c. All the others leave it out.", "The magnetic orders were compared without spin–orbit coupling, which is strong on Os, and can change which is lowest."], "caution": "Some of these results are doubtful; see the notes after them.", "values": {"magnetic_order": "antiferromagnetic", "kind_of_order_is_decided_in_this_method": true, "net_moment_μB_per_formula_unit": 0.0, "site_moments_μB": {"Os": [0.42, -0.42], "O2": [0.06, -0.06]}, "with_spin_orbit": {"sizes_of_spin_moments_μB": {"Os": 0.37}}, "without_it_on_the_same_k_points": {"sizes_of_spin_moments_μB": {"Os": 0.42}}, "list_of_orders": [{"order": "the ground state's order (spins opposed in none of the Os–Os pairs at 5.81 Å, all at 6.14 Å and all at 7.04 Å)", "energy_meV_per_magnetic_atom": -3.4}, {"order": "parallel spins", "energy_meV_per_magnetic_atom": 0}, {"order": "spins opposed in 1/3 of the Os–Os pairs at 5.81 Å, all at 6.14 Å and all at 7.04 Å", "energy_meV_per_magnetic_atom": 7.1}, {"order": "spins opposed in 2/3 of the Os–Os pairs at 5.81 Å, none at 6.14 Å and all at 7.04 Å", "energy_meV_per_magnetic_atom": 9.1}]}, "structure": {"cell": {"a": 5.819, "b": 10.064, "c": 6.143, "beta": 107.98}, "sites": [["K", "2a", 0, 0, 0], ["K", "4g", 0, 0.3217, 0], ["Na", "4h", 0, 0.1681, 0.5], ["Os", "2d", 0, 0.5, 0.5], ["O", "4i", 0.2997, 0, 0.6871], ["O", "8j", 0.1975, 0.3638, 0.6857]], "relaxed_in": "r²SCAN", "starting_structure": "a calculated one from the Alexandria database"}, "ground_state": {"method": "r²SCAN", "program": "dft", "energy_above_hull_meV_per_atom": 8}, "notes_on_the_results": {"notes": ["By their coarse meshes of k-points, the list's energies can be several meV off.", "Spins are parallel out to 5.81 Å, and opposed in all of the Os–Os pairs at 6.14 Å and in all at 7.04 Å. The spins form alternating (001) layers, 5.8 Å apart.", "This is the lowest state found from eight collinear starts. The list's distances and energies, per Os, are from rougher runs with fewer k-points, on the structure relaxed from parallel spins. With the two compared states relaxed and with the full k-points, this state lies 3.8 meV per Os below parallel spins. The list leaves out further states, from +14.6 up.", "Without a U, the gap in r²SCAN of a compound with moments on an open d shell can be several times too narrow."]}}